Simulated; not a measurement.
{"formula": "RbTlIrF6", "space_group": "P-31c", "property": "relaxed structure and formation energy", "method": {"name": "r²SCAN", "program": "Our DFT code, and our DFT code for spin–orbit coupling, in r²SCAN's locally collinear form", "known_error": "On oxides and halides in our tests, it missed measured formation enthalpies by 0.07 eV per atom and volumes by 1% on average. Its competing phases and elements may have used any of our builds. Put on one zero, their energies agreed within 0.13 meV per atom in nine of ten, but about one magnetic run in fifty ended in another state."}, "notes": ["A learned potential took the relaxation's first steps, and DFT finished it. No distortion of lower symmetry was looked for, except any that an order of spins or orbitals brings, so the crystal may be unstable against one.", "The values with spin–orbit coupling rest on a further run, with no atom moved and the spins started along c. All the others leave it out. In our tests on six compounds, our DFT code and VASP differed by 0.01 eV per atom on average in the coupling's effect on the formation energy.", "The hull is built from a list of measured and predicted phases of these elements, in the same method. Most of those were relaxed by a learned potential and then loosely by DFT, which in a few left the potential's cell as it was.", "In our tests the cohesive energies of 22 transition metals missed by 0.4 eV per atom on average, and a compound carries its elements' errors in proportion.", "Without spin–orbit coupling, which lowers free atoms of Tl, Pb, Bi and Po, the cohesive energy is too high.", "The formation energy is relative to bcc Rb, hcp Tl, fcc Ir and F₂ molecules.", "Our list of phases has no other structure of this formula, so none was compared.", "The magnetic orders were compared without spin–orbit coupling, which is strong on Ir, and can change which is lowest.", "r²SCAN can choose the wrong magnetic order, or give one to a crystal that really has none."], "caution": "Some of these results are doubtful; see the notes after them.", "values": {"formation_energy_eV_per_atom": -2.122, "energy_above_hull_meV_per_atom": 44, "cohesive_energy_eV_per_atom": 3.81, "band_gap_eV": 0.54, "gap_is_direct": false, "least_direct_gap_eV": 0.58, "density_g_per_cm3": 6.19, "volume_Å3_per_atom": 17.75, "magnetic_order": "antiferromagnetic", "kind_of_order_is_decided_in_this_method": false, "net_moment_μB_per_formula_unit": 0.0, "formation_energy_with_spin_orbit_eV_per_atom": -2.136, "band_gap_with_spin_orbit_eV": 0.71, "dimensions_of_bonding": 3, "is_polar": false, "nearest_neighbours_Å": {"Ir–F": 1.95, "Tl–F": 2.77, "Rb–F": 2.88}, "neighbours": {"Rb": "12 F (6 at 2.88 and 6 at 3.35 Å)", "Tl": "6 F at 2.77 Å", "Ir": "6 F at 1.95 Å [IrF₆ octahedron, angles 86 to 93°]", "F": "1 Ir at 1.95 Å, 1 Tl at 2.77 Å and 2 Rb at 2.88 and 3.35 Å"}, "shortest_distances_of_other_pairs_Å": {"Rb–Ir": 3.92}, "lowest_mixture_of_other_formulas": [{"formula": "Rb2IrF6", "space_group": "P-3m1", "share_of_atoms": 0.5, "formation_energy_eV_per_atom": -2.434, "structure_is_from": "the Materials Project"}, {"formula": "Tl2IrF6", "space_group": "P-3m1", "share_of_atoms": 0.5, "formation_energy_eV_per_atom": -1.897, "structure_is_from": "OQMD"}], "energy_above_that_mixture_meV_per_atom": 44}, "structure": {"cell": {"a": 6.789, "c": 8.007}, "sites": [["Rb", "2c", "1/3", "2/3", 0.25], ["Tl", "2b", 0, 0, 0], ["Ir", "2d", "2/3", "1/3", 0.25], ["F", "12i", 0.0974, 0.4235, 0.6163]], "relaxed_in": "r²SCAN", "before_relaxation": {"source": "a calculated one from the Alexandria database", "space_group": "P-31c", "cell": {"a": 6.786, "c": 8.738}, "sites": [["Rb", "2c", "1/3", "2/3", 0.25], ["Tl", "2b", 0, 0, 0], ["Ir", "2d", "2/3", "1/3", 0.25], ["F", "12i", 0.0938, 0.4224, 0.6244]]}}, "notes_on_the_results": {"notes": ["Through its 6 F, Tl shares corners with 6 Ir. Through its 6 F, Ir shares corners with 6 Tl. That count leaves out Rb.", "The magnetic order is undecided, since the lowest states are too close to rank with confidence.", "A distortion to a lower symmetry strains the crystal by up to 0.7% and shifts atoms by up to 0.06 Å, which is averaged out in the structure that is given. Before that averaging, Ir has 6 F (4 at 1.93 and 2 at 1.98 Å).", "The band gap is indirect, from a point near k = (0.61, −0.3, 0.33) to Γ. The least direct gap lies at M. Here k is in the reciprocal axes of the conventional cell.", "Spin–orbit coupling changes the gap by at most a third, and on average narrows the direct gaps by under a third of the least one, so the bands are taken not to be inverted by it.", "Without a U, the gap in r²SCAN of a compound with moments on an open d shell can be several times too narrow.", "Spin–orbit coupling takes its largest spin moment from 0.51 to 0.03 μB.", "The two runs' gaps are 0.71 eV with the coupling and 0.57 eV without it. The gap with the coupling is given as it stands, so its difference from the ground state's own gap includes the change of PAW data. The spins' common axis was held where it started, and another may be lower in energy.", "With spin–orbit coupling, Ir's spin density can point many ways within each atom, and r²SCAN has no unique form for that. The run with it takes the locally collinear form, which follows the spin's direction at each point. The gap and Ir's spin can depend strongly on that choice, and on the code. The projected form, which is our DFT code's default and takes only the spin along one axis, tends to give narrower gaps, and the multicollinear form wider ones. None is known to be the most accurate. We haven't tested this form's energies or densities of states against another code."]}, "run_times": {"relaxation_and_ground_state": ["The learned potential PET-MAD, first guess at the structure, which DFT may not use (18 atoms): 16 s on 4 vCPUs (AMD EPYC).", "Our DFT code, r²SCAN single point, 4 runs (18 atoms, spin-polarised): from 26 s to 83 s (both of those: 81 k-points, light settings) on 4 vCPUs (Intel Xeon), summing to 3.0 min.", "Our DFT code, r²SCAN single point, 9 runs (spin-polarised, light settings): from 6 s to 34 s (both of those: 18 atoms, 5×5×5 k-mesh) on 16 vCPUs, summing to 3.0 min.", "Our DFT code, r²SCAN relaxation, 2 runs (18 atoms, spin-polarised): 89 s (448 k-points, 2 steps) and 2.9 min (150 k-points, 9 steps) on 16 vCPUs (Intel Xeon).", "Our DFT code, r²SCAN single point (18 atoms, 5×5×5 k-mesh, light settings): 16 s on 4 vCPUs (Intel Xeon).", "Our DFT code, r²SCAN single point, 12 runs (spin-polarised): from 6 s (18 atoms, 81 k-points, light settings) to 1.7 min (36 atoms, 96 k-points, light settings) on 16 vCPUs, summing to 7.9 min.", "Our DFT code, r²SCAN relaxation, 7 runs (spin-polarised): from 17 s (36 atoms, 72 k-points, 2 steps) to 1.7 min (36 atoms, 36 k-points, 13 steps) on 16 vCPUs, summing to 6.3 min.", "Our DFT code, r²SCAN single point with band energies, 2 runs (18 atoms, 144 k-points, spin-polarised): 19 s (bands at 39 k-points) and 30 s (bands at 136 k-points) on 16 vCPUs (AMD EPYC).", "Our DFT code, r²SCAN single point with band energies (18 atoms, 45 k-points, bands at 12 k-points, spin-polarised): 19 s on 16 vCPUs (Intel Xeon).", "Our DFT code, r²SCAN+SOC single point with band energies (18 atoms, 45 k-points, bands at 12 k-points, with a search for the band edges over many further k-points): 3.6 min on 16 vCPUs (Intel Xeon).", "Together these used 7.2 vCPU-hours."]}}